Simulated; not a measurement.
{"formula": "WMoTe2Se2", "space_group": "P3m1", "property": "refractive index and optical absorption", "method": {"name": "r²SCAN with spin–orbit coupling, by independent particles, with the shift that would give HSE06's gap without the coupling, and without excitons, local fields or phonons", "program": "dft", "known_error": "In our tests it missed 15 measured gaps of compounds of Tl, Pb or Bi by 0.4 eV on average, mostly too low, and eight refractive indices were 4% too high."}, "notes": ["Each transition is smeared by 0.1 eV, which limits how well an onset is placed.", "The remaining notes are on the crystal's structure and ground state.", "The ground state's two gaps alone don't show whether spin–orbit coupling has inverted the bands.", "With spin–orbit coupling a gap in r²SCAN+rVV10 is usually too narrow, unless the bands are inverted, so it needn't be nearer the real one than the gap without."], "caution": "The crystal's structure or ground state is in some doubt; see the notes after the results.", "values": {"refractive_index_at_long_wavelengths": 3.79, "electronic_permittivity": 14.3, "refractive_index_at_589_nm": 4.38, "refractive_index_at_589_nm_by_polarisation": {"across c": 4.72, "along c": 3.7}, "birefringence_at_long_wavelengths": 0.804, "birefringence_at_589_nm": 1.019, "abbe_number": null, "onset_of_direct_absorption_at_1_per_μm_eV": 1.29, "onset_above_band_gap_eV": 0.88, "onset_of_direct_absorption_at_10_per_μm_eV": 1.66, "direct_absorption_at_589_nm_per_μm": 24, "efficiency_of_an_ideal_solar_cell_0.5_μm_thick_by_direct_absorption_percent": 5.4}, "structure": {"cell": {"a": 3.415, "c": 27.367}, "sites": [["W", "1a", 0, 0, 0], ["W", "1b", "1/3", "2/3", 0.2503], ["Mo", "1a", 0, 0, 0.4864], ["Mo", "1b", "1/3", "2/3", 0.7358], ["Te", "1a", 0, 0, 0.6685], ["Te", "1a", 0, 0, 0.8032], ["Te", "1b", "1/3", "2/3", 0.0676], ["Te", "1b", "1/3", "2/3", 0.9324], ["Se", "1a", 0, 0, 0.1909], ["Se", "1a", 0, 0, 0.3097], ["Se", "1b", "1/3", "2/3", 0.4272], ["Se", "1b", "1/3", "2/3", 0.5457]], "relaxed_in": "r²SCAN+rVV10", "starting_structure": "a calculated one from the Alexandria database"}, "ground_state": {"method": "r²SCAN+rVV10", "program": "dft", "energy_above_hull_meV_per_atom": 53, "magnetic_order": "none"}, "notes_on_the_results": {"notes": ["Every transition is moved up by 0.25 eV, which without the coupling would make the least direct gap 0.63 eV, as in HSE06. The coupling narrows r²SCAN's least direct gap by 0.22 eV, to 0.16 eV, which the shift makes 0.41 eV. It narrows r²SCAN's band gap by 0.22 eV, and the same change turns the 0.63 eV in HSE06 into 0.41 eV.", "Direct absorption that is under 1 per μm, but can still matter in a thick piece, begins at the least direct gap of 0.41 eV.", "Some polarisation reaches 1 per μm at 1.27 eV, and at 1.49 eV all of them do, a spread of 0.22 eV. By axis, it is first reached at 1.27 eV across c and 1.49 eV along c.", "Up to 7 eV, the mean ε₂, smoothed by 0.1 eV, has peaks of 15 at 2.9 eV and 15 at 4.8 eV.", "Light of 589 nm lies above the direct gap, so the index there is the real part of a complex one, which we haven't tested and which can change fast with the wavelength. The mean index doesn't rise from 656 nm to 486, where it is 4.43 and 4.39, so it has no Abbe number.", "Sunlight (AM1.5G) offers 66.9 mA/cm² above the band gap of 0.41 eV, of which a film 500 nm thick on a mirror, with no reflection at its front, absorbs 38.6. With only the radiative loss of a perfect absorber with that gap, a film's efficiency would be 5.4%. That is as uncertain as the absorption near the edge.", "Without the coupling, by the same functional and shift, absorption would reach 1 per μm at 1.45 eV, which is 0.82 eV above its band gap of 0.63 eV; the spread between polarisations would be 0.22 eV; at 589 nm the absorption would be 22 per μm and the index 4.40; a film's efficiency would be 10.5%.", "Local fields would lower the index and the absorption most for light polarised perpendicular to its layers. In our tests on four layered semiconductors, that index less the one within the layers was 0.2 to 0.6 too high, so a large birefringence may be half the real one, and a small one many times too small or of the wrong sign. The shift exceeds the unshifted direct gap with the coupling, so the strength of the absorption near the edge is uncertain. The coupling could be strong enough here to have inverted the bands, which this crystal's symmetry wouldn't show. If it has, this isn't an ordinary insulator's spectrum.", "The onsets share the error of HSE06's gap. In our tests on 27 semiconductors to which it gave under 1 eV, HSE06 missed the measured gap by 0.2 eV on average.", "The remaining notes are on the crystal's structure and ground state.", "Another structure of this formula, one from the Materials Project in space group P-3m1, lies 19 meV per atom below the crystal.", "In r²SCAN+rVV10, a gap as narrow as this crystal's is often half the real one, or less."]}, "run_times": {"this_property": ["r²SCAN single point, 2 runs (12 atoms): 10 s (49 k-points) and 13 s (144 k-points) on 4 vCPUs (Intel Xeon).", "r²SCAN single point with band energies (12 atoms, 144 k-points, bands at 65 k-points): 19 s on 16 vCPUs (Intel Xeon).", "r²SCAN single point with band energies (12 atoms, 144 k-points, bands at 23 k-points): 47 s on 4 vCPUs (Intel Xeon).", "HSE06 single point with band energies (12 atoms, 64 k-points, bands at 5 k-points): 2.4 min on 16 vCPUs (Intel Xeon).", "HSE06 single point (12 atoms, 64 k-points): 37 s on 16 vCPUs (Intel Xeon).", "r²SCAN+SOC single point with band energies (12 atoms, 64 k-points, with a search for the band edges over many further k-points): 23 s on 16 vCPUs (Intel Xeon).", "r²SCAN+SOC ground state and band symmetries (12 atoms, 128 k-points): 3.0 min on 16 vCPUs (Intel Xeon).", "r²SCAN+SOC single point with independent-particle optics (12 atoms, 144 k-points, 3,888-point k-mesh for the optics, 328 bands): 26 min on 16 vCPUs (Intel Xeon).", "r²SCAN single point with independent-particle optics (12 atoms, 144 k-points, 3,888-point k-mesh for the optics, 164 bands): 2.7 min on 16 vCPUs (Intel Xeon).", "r²SCAN single point with independent-particle optics (12 atoms, 144 k-points, 164 bands, k·p interpolation between the k-points): 2.3 min on 4 vCPUs (Intel Xeon).", "Together these used 9.6 vCPU-hours."]}}